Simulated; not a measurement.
{"formula": "PbSeO3", "space_group": "P2_1/m", "property": "dielectric response", "method": {"name": "r²SCAN perturbation theory, at 0 K", "program": "dft", "known_error": "In our tests of r²SCAN on salts of Pb or Bi, without spin–orbit coupling, the static permittivity was typically 17% from the measured one and up to 68% (12 crystals), and no electronic permittivity under 10 was compared with a measurement."}, "notes": ["The indices and the reflectance, at normal incidence, hold well below the gap and above the vibrations, and the polarisability is by Clausius and Mossotti's relation. A single permittivity is a mean over directions, and the single index and the reflectance follow from the mean electronic permittivity. The principal indices are listed lowest first, and the birefringence is their spread.", "Tensors have x along a and y in the plane of a and b, and a Born tensor is that of the atom at its site's listed position, with a row for each direction of the field. An element's sites are numbered in the structure's order.", "The listed frequencies are harmonic, at Γ and transverse, with each degenerate set given once. Stability away from Γ wasn't calculated.", "The remaining notes are on the crystal's structure and ground state.", "The gap in r²SCAN is typically 20 to 30% too narrow, by our tests.", "With spin–orbit coupling a gap in r²SCAN is usually too narrow, so it needn't be nearer the real one than the gap without."], "values": {"static_permittivity": 30.1, "electronic_permittivity": 4.34, "ionic_permittivity": 25.8, "refractive_index": 2.08, "principal_refractive_indices": [2.02, 2.08, 2.147], "birefringence": 0.128, "reflectance_below_the_gap": 0.123, "electronic_polarisability_Å3_per_formula_unit": 10.0, "static_permittivity_tensor": [[18.5, 0, 8.0], [0, 43.1, 0], [8.0, 0, 28.8]], "electronic_permittivity_tensor": [[4.37, 0, 0.26], [0, 4.33, 0], [0.26, 0, 4.32]], "born_charges_e": [{"site": "Pb", "mean": 3.45, "tensor": [[3.51, 0, 0.21], [0, 3.34, 0], [0.19, 0, 3.51]]}, {"site": "Se", "mean": 2.71, "tensor": [[2.72, 0, 1.03], [0, 3.14, 0], [1.05, 0, 2.26]]}, {"site": "O1", "mean": -2.0, "tensor": [[-2.82, 0, -0.29], [0, -1.53, 0], [-0.94, 0, -1.63]]}, {"site": "O2", "mean": -2.08, "tensor": [[-1.7, -0.58, -0.48], [-0.43, -2.48, -0.59], [-0.15, -0.15, -2.07]]}], "infrared_active_frequencies_cm-1": [62, 78, 95, 114, 146, 206, 354, 374, 432, 654, 716, 784], "permittivity_that_each_adds": [11.0, 7.28, 4.11, 0.44, 1.07, 0.5, 0.04, 0.21, 0.38, 0.38, 0.37, 0.04], "other_optical_frequencies_cm-1": [52, 54, 70, 76, 80, 120, 131, 181, 199, 353, 362, 437, 679, 723, 793], "highest_polar_longitudinal_frequency_cm-1": 814}, "measured": ["Measured: refractive index 2.14 (mineral optics).", "Measured: refractive index 2.12 (mineral optics)."], "structure": {"cell": {"a": 4.568, "b": 5.537, "c": 6.593, "beta": 106.62}, "sites": [["Pb", "2e", 0.1304, 0.25, 0.3019], ["Se", "2e", 0.4096, 0.25, 0.8393], ["O", "2e", 0.7917, 0.25, 0.8798], ["O", "4f", 0.2941, 0.0148, 0.6657]], "relaxed_in": "r²SCAN", "starting_structure": "a measured one from the Crystallography Open Database"}, "ground_state": {"method": "r²SCAN", "program": "dft", "energy_above_hull_meV_per_atom": 0, "magnetic_order": "none"}, "notes_on_the_results": {"notes": ["Light that passes straight through the layers has indices of 2.080 and 2.123, which differ by 0.043.", "For a field straight across the layers the static permittivity is 14.3. Of the 25.8 that the ions add to the mean permittivity, 11.0 comes from the vibration at 62 cm⁻¹ (kinetic energy 39% O, 35% Pb and 27% Se), 7.28 from that at 78 cm⁻¹ (39% O, 33% Pb and 27% Se) and 4.11 from that at 95 cm⁻¹ (38% Se, 38% Pb and 24% O). The polar vibrations' mean frequency, weighted by what each adds and taken over inverse squares, is 75 cm⁻¹.", "The lowest optical vibration's kinetic energy is 88% Pb, and the highest one's 89% O and 11% Se.", "The structure's symmetry forbids piezoelectricity."]}, "run_times": {"this_property": ["r²SCAN DFPT Γ-point phonons, permittivity and Born charges with their ground state (10 atoms, 60 k-points, further k-points of its own for the field's response): 23 s on 16 vCPUs (AMD EPYC).", "r²SCAN DFPT Γ-point phonons with their ground state (10 atoms, 224 k-points): 30 s on 16 vCPUs (AMD EPYC).", "Together these used 14 vCPU-minutes."]}}